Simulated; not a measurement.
{"formula": "LaMgIn4O8", "space_group": "R3m", "property": "Bader charges", "method": {"name": "r²SCAN, with Bader's analysis of the density", "program": "our DFT code", "known_error": "In our tests on over 100 crystals, our DFT code's and VASP's mean charges of an element differed by 0.01 e in the median, and by about 0.3 e at most, in perchlorates, where our DFT code's match a calculation with all the electrons."}, "notes": ["Sites are numbered by element in the order of the structure's list, and are given only where an element's atoms differ by 0.05 e or more.", "A Bader charge is not an oxidation state: in a salt it's usually smaller, and in an alloy it also counts how the atoms share the space.", "Our own script averages the atoms' charges, and gives any maximum of the density on a bond between two like atoms of a non-metal or metalloid to those atoms.", "Electrons between the atoms, as in an electride, count as an atom's unless the density has a maximum there."], "structure": {"cell": {"a": 6.588, "c": 15.862}, "sites": [["La", "3a", 0, 0, 0], ["Mg", "3a", 0, 0, 0.3776], ["In", "3a", 0, 0, 0.757], ["In", "9b", 0.1671, 0.8329, 0.2123], ["O", "3a", 0, 0, 0.1439], ["O", "3a", 0, 0, 0.6199], ["O", "9b", 0.1506, 0.8494, 0.4658], ["O", "9b", 0.1905, 0.8095, 0.9585]], "relaxed_in": "r²SCAN", "starting_structure": "a calculated one from the Alexandria database"}, "values": {"mean_charges_e": {"La": 2.09, "Mg": 1.76, "In": 1.79, "O": -1.37}, "charges_of_unlike_sites_e": {"In1": 1.5, "In2": 1.88, "O1": -1.34, "O2": -1.32, "O3": -1.37, "O4": -1.4}, "mean_basin_volumes_Å3": {"La": 21.3, "Mg": 5.0, "In": 13.8, "O": 14.7}}, "ground_state": {"method": "r²SCAN", "program": "our DFT code", "energy_above_hull_meV_per_atom": 108, "magnetic_order": "none"}, "notes_on_the_results": {"notes": ["The remaining notes are on the crystal's structure and ground state.", "The ground state's Fermi level lies about 2.1 eV above a gap of about 1.4 eV, with 1 electron between them for every 14 atoms, and about 0.6 eV below a gap of about 0.4 eV, with 1 hole between them for every 14 atoms."]}, "run_times": {"this_property": ["Our DFT code, r²SCAN single point with Bader charges (14 atoms, 8×8×8 k-mesh): 41 s on 4 vCPUs (AMD EPYC)."]}}